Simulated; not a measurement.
{"series": "CHCCHCC*, on the clean faces of conductors", "what_changes": "the face", "about": "These values are gathered from the members' own records, and the series may have further members that aren't given here. A pair of members is compared in the methods that have both. The methods disagree on it if two put it in opposite orders, each by more than any stated margin, and it's otherwise too close to tell if one is within that margin. Signs are counted likewise. A percentage is null where the mean size is within the margin. Agreement between methods doesn't show that they're right.", "quantities": [{"quantity": "the energy of 5 CH4(g) → CHCCHCC* + 9 H2(g), in eV", "methods_and_checks": ["Plane-wave PAW DFT. rev-vdW-DF2 made the structures and vibrations, from starts that learned potentials proposed, and r²SCAN+rVV10, optB88-vdW and RPBE are single points on those structures. optB88-vdW is close kin to rev-vdW-DF2, so their agreement shows little, and RPBE has no dispersion, so it binds large fragments too weakly. A star marks what is adsorbed. Each fragment is alone in its cell on a clean face, where a film that grows is crowded and rough. Energies are electronic, with no zero-point energy unless they say so. Against 9 binding energies of H, O and small molecules on Ru, Rh and Ir, derived from measurements, the mean absolute error was 0.33 eV (29% of the mean size) in rev-vdW-DF2, 0.49 (43%) in r²SCAN+rVV10, 0.33 (29%) in optB88-vdW and 0.29 (25%) in RPBE. In rev-vdW-DF2, all of them were too strong. RPBE's error is mostly that of NH₃ and two alkanes, which it binds too weakly or not at all. In rev-vdW-DF2, 7 differences between them of over 0.2 eV (0.61 on average) were 25% off, and 100% had the right sign. So rev-vdW-DF2 missed our pass mark (0.2 eV and 25%, with differences under 50% off and 85% right in sign). Trends between faces are barely tested. No measured case had a halogen, a precursor or a large ligand, or was on Mo or a compound."], "members": [{"member": "CoAl(110)", "rev-vdW-DF2": 5.97, "r²SCAN+rVV10": 6.44, "optB88-vdW": 6.1, "RPBE": 7.58}, {"member": "Ir(100)", "rev-vdW-DF2": 5.05, "r²SCAN+rVV10": 5.46, "optB88-vdW": 5.26, "RPBE": 6.76}, {"member": "IrAl(110)", "rev-vdW-DF2": 7.02, "r²SCAN+rVV10": 7.59, "optB88-vdW": 7.2, "RPBE": 8.54}, {"member": "Mo(110)", "rev-vdW-DF2": 4.07, "r²SCAN+rVV10": 4.64, "optB88-vdW": 4.24, "RPBE": 5.71}, {"member": "NiAl(100)", "rev-vdW-DF2": 6.01, "r²SCAN+rVV10": 6.77, "optB88-vdW": 5.79, "RPBE": 7.3}, {"member": "NiAl(110)", "rev-vdW-DF2": 7.87, "r²SCAN+rVV10": 8.51, "optB88-vdW": 7.88, "RPBE": 9.42}, {"member": "RhAl(110)", "rev-vdW-DF2": 7.48, "r²SCAN+rVV10": 8.16, "optB88-vdW": 7.59, "RPBE": 9.03}, {"member": "Ru(0001)", "rev-vdW-DF2": 5.15, "r²SCAN+rVV10": 5.71, "optB88-vdW": 5.38, "RPBE": 6.92}, {"member": "RuAl(110)", "rev-vdW-DF2": 5.82, "r²SCAN+rVV10": 6.29, "optB88-vdW": 6.0, "RPBE": 7.5}, {"member": "ScSi(010)", "rev-vdW-DF2": 7.13, "r²SCAN+rVV10": 7.99, "optB88-vdW": 6.95, "RPBE": 8.54}], "agreement": {"margin": 0.05, "all methods but RPBE": {"on_each_member's_sign": {"agree": 10, "disagree": 0}, "on_each_pair's_order": {"agree": 42, "disagree": 3}}, "all methods": {"on_each_member's_sign": {"agree": 10, "disagree": 0}, "on_each_pair's_order": {"agree": 42, "disagree": 3}}, "r²SCAN+rVV10 against rev-vdW-DF2": {"on_each_member's_sign": {"agree": 10, "disagree": 0}, "on_each_pair's_order": {"agree": 44, "disagree": 0, "too_close_to_tell": 1}, "mean_difference": 0.599, "mean_absolute_difference_as_percent_of_the_mean_size": 9.7, "mean_absolute_difference_in_changes_between_members_as_percent_of_their_mean_size": 11.4}, "optB88-vdW against rev-vdW-DF2": {"on_each_member's_sign": {"agree": 10, "disagree": 0}, "on_each_pair's_order": {"agree": 42, "disagree": 2, "too_close_to_tell": 1}, "mean_difference": 0.082, "mean_absolute_difference_as_percent_of_the_mean_size": 2.6, "mean_absolute_difference_in_changes_between_members_as_percent_of_their_mean_size": 12.2}, "RPBE against rev-vdW-DF2": {"on_each_member's_sign": {"agree": 10, "disagree": 0}, "on_each_pair's_order": {"agree": 42, "disagree": 1, "too_close_to_tell": 2}, "mean_difference": 1.57, "mean_absolute_difference_as_percent_of_the_mean_size": 25.5, "mean_absolute_difference_in_changes_between_members_as_percent_of_their_mean_size": 11.7}}}]}